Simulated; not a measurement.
{"formula": "BaMgAu2Ga2", "space_group": "P-3m1", "property": "optical response and colour of a metal", "method": {"name": "r²SCAN", "program": "dft", "known_error": "In our tests on 21 metals, its reflectance near 633 nm missed the measured one by 4 percentage points in the median, but by 19 to 28 in copper, TiN and AuAl₂, and in an earlier test by 38 in VN."}, "notes": ["The spectrum is that of independent particles, without local fields or spin–orbit coupling. The free electrons' damping isn't calculated, but taken as 0.1 eV. The transitions between bands are smeared by 0.1 eV, and their lifetimes, which would smooth peaks and dips, are left out.", "A reflectance is a flat surface's at normal incidence, and the colour is that of its mirror reflection in daylight. They and ε are means over polarisations. The film is free-standing and has that mean ε, and the sunlight is AM1.5G. The sphere is far smaller than the wavelength, and a value for a range is a mean over photon energy. The dip is the lowest clear local minimum from 390 to 750 nm, and its place is only rough.", "r²SCAN puts the filled d bands of Au too high, so any transitions from them begin too low, in a true metal by some tenths of an eV.", "The lowest plasmon is taken as the first energy at which ε₁ rises through zero with an ε₂ under 2, or under 5 if that zero is sharp. The strongest peak of energy loss can lie far higher. Over 8 eV ε₁ often grazes zero, so the plasmon can be many eV wide, and another zero could have counted. Its energy hasn't been tested against measurement."], "values": {"unscreened_plasma_energy_of_free_electrons_eV": 5.04, "least_unscreened_plasma_energy_over_polarisations_eV": 1.08, "polarisation_of_plasmon_and_onset": "across c", "lowest_plasmon_eV": 9.4, "interband_onset_eV": null, "reflectance_percent": {"450 nm": 47, "550 nm": 49, "633 nm": 54, "650 nm": 56}, "permittivity_at_633_nm": {"ε1": -0.09, "ε2": 15}, "dip_in_reflectance": {"wavelength_nm": 490, "reflectance_percent": 43}, "interband_ε2": {"0.5 eV": 17, "0.75 eV": 12, "1 eV": 18, "1.25 eV": 23, "1.5 eV": 19, "2 eV": 15, "3 eV": 14, "5 eV": 4.6}, "plasmonic_quality_−ε1/ε2_at_633_nm": 0.01, "colour_CIELAB": {"L*": 76, "a*": 6, "b*": 4, "C*": 7}, "sunlight_absorbed_by_an_opaque_piece_percent": 41, "daylight_through_a_10_nm_film_percent": 33, "width_of_hyperbolic_range_eV": 0.61, "absorption_of_a_small_sphere_in_water_um2_per_um3": {"400 to 700 nm": 18, "700 to 1350 nm": 4.6}, "mean_interband_ε2_from_800_to_2500_nm": 18}, "structure": {"cell": {"a": 4.493, "c": 7.857}, "sites": [["Ba", "1a", 0, 0, 0], ["Mg", "1b", 0, 0, 0.5], ["Au", "2d", "1/3", "2/3", 0.3282], ["Ga", "2d", "1/3", "2/3", 0.6898]], "relaxed_in": "r²SCAN", "starting_structure": "a calculated one from the Alexandria database"}, "ground_state": {"method": "r²SCAN", "program": "dft", "energy_above_hull_meV_per_atom": 0, "magnetic_order": "none"}, "notes_on_the_results": {"notes": ["The free electrons' plasma energy is 5.04 eV (6.1 across c and 1.1 along c). The plasmon is given for light polarised across c, where the crystal conducts best. That polarisation's ε₁ first rises through zero at 2.52 eV, but with an ε₂ of 12 that is too damped to count as a plasmon. The lowest zero that is sharp, or has little loss, is the plasmon at 9.40 eV.", "Up to 8 eV, the mean ε₂ of the transitions between bands has local peaks of 24 at 1.2 eV and 15 at 2.9 eV. For light polarised across c, the ε₂ of the transitions between bands is already over 1 at 0.3 eV, the lowest energy that is looked at, so no onset is given. A clear window, in which it stays under 1 just above the plasmon, is looked for only where the plasmon lies under 5 eV.", "At 633 nm, by axis, ε is −5.4 + 11i across c and 11 + 22i along c. Depending on the polarisation, it reflects 56% across c and 51% along c, a contrast of 6 points by the unrounded values.", "Between 0.5 and 5 eV, a small sphere of it in water absorbs with its most prominent peak at 2.32 eV, where its cross-section for each volume is 21 μm² per μm³ and ε is −1.5 + 11i for the polarisation that absorbs most. By 5 eV that cross-section has risen further, to 102. The sphere's plasmon needs ε₁ near −3.5 and a small ε₂.", "From 0.31 eV to 0.92 eV the crystal is hyperbolic: ε₁ is negative for one polarisation and positive for another, and in both larger in size than ε₂. The loss matters least at 0.56 eV, where ε is −104 + 40i across c and 19 + 7.5i along c. Its lower end is set by the positive ε₁, and just beyond it ε is 13 + 13i along c. Its upper end is set by the negative ε₁, and just beyond it ε is −21 + 22i across c."]}, "run_times": {"this_property": ["r²SCAN single point with independent-particle optics (6 atoms, 576 k-points, 88 bands, k·p interpolation between the k-points): 65 s on 4 vCPUs (AMD EPYC)."]}}